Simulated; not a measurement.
{"material": "amorphous Ga₀.₈Si₀.₂O₁.₁₆N₀.₂₉ on GaN", "family": "amorphous insulators on GaN and silicon carbide", "design": {"channel": "GaN", "host": "Ga", "guest": "Si", "share": 0.2, "nitrogen": 0.2}, "what": "one periodic stack of amorphous Ga₀.₈Si₀.₂O₁.₁₆N₀.₂₉ and GaN(0001), with two interfaces", "formula": "Ga164H18N138O70Si11", "method": "Quenched from the melt with the learned potential PET-MAD, and partly relaxed in r²SCAN with the channel's inner planes held. The barriers use this stack's line-up, HSE06 edges for the channel, and dielectric-dependent PBE0 edges for the vibrating glass. The channel is two mirrored halves, whose backs are capped with hydrogen and face each other across a gap.", "check_against_measurements": {"summary": "Barriers for holes were compared with 18 photoemission values from three groups, mostly of simple oxides on GaN. A change of insulator within one group's values was 0.63 eV off, against 1.03 eV for predicting no change, but among the metal oxides alone it was hardly better than predicting no change. Barriers for electrons failed the same check (1.6 eV off, no better than no change), and oxynitrides, the interface's own dipole and the other properties are unchecked.", "properties": {"barrier for holes": {"bar": "missed, with an error in a change of 0.63 eV, where 0.5 was allowed and predicting no change gives 1.03", "least_change_taken_as_resolved": "0.65 eV"}}, "failed": {"barrier for electrons": "an error in a change of 1.63 eV, against a bar of 0.50 and 1.60 for predicting no change"}}, "known_limit": "Against 12 measured cases on GaN and SiC, ten of this method's conduction edges were within about 0.8 eV, as often high as low. MgO's was about 3 eV too low, and that of an oxide of Al and Ti 1.5 eV too high. So a change in the barrier for electrons between insulators was no better than predicting none.", "caveats": ["By our own rule, a cell is partly crystallised if its cations' strongest Bragg peak is over half a perfect crystal's. Glassy ones have 0.15 to 0.4 of it, and some lie between.", "The hybrid's gaps of these glasses can miss those of real films by about 2 eV either way. Silica's is 9.9 eV against a measured 8.9 (Afanas'ev and Stesmans, 2000), and MgO's barriers on GaN are 2.3 eV for holes and 0.1 for electrons, against a measured 1.2 and 2.8 (Supardan and colleagues, 2019)."], "against_photoemission": "This very pair wasn't compared. In the check's Ga₂O₃ on GaN, the insulator's conduction edge over the channel's valence edge is 0.38 eV below one group's measured value, and the barrier for holes is within 0.1 eV of one group's measured value. Nitrogen moves the valence edge, and this design may miss by another amount.", "quench_ps": 13.8, "partly_crystallised": false, "strongest_bragg_peak_of_the_cations": 0.24, "barriers_ev": {"electrons": 1.17, "holes": 0.029}, "r2scan_gap_at_one_k_point_ev": 0.413, "largest_force_left_ev_angstrom": 0.223, "structure_from_learned_potential": {"lattice_angstrom": [[9.567, 5.524, 0.0], [-9.567, 5.524, 0.0], [0.0, 0.0, 48.583]], "sites_fractional": [["Ga", 0.0042, 0.5034, 0.5765], ["Ga", 0.1725, 0.8401, 0.5768], ["Ga", 0.0097, 0.0053, 0.5766], ["Ga", 0.1728, 0.3381, 0.5773], ["Ga", 0.3385, 0.6732, 0.5774], ["Ga", 0.3415, 0.1768, 0.5823], ["Ga", 0.5102, 0.5068, 0.575], ["Ga", 0.6684, 0.831, 0.5746], ["Ga", 0.5087, 0.0043, 0.5758], ["Ga", 0.6732, 0.3376, 0.5758], ["Ga", 0.8469, 0.6786, 0.5795], ["Ga", 0.8387, 0.1702, 0.5741], ["N", 0.1707, 0.6714, 0.5646], ["N", 0.3408, 0.0098, 0.5662], ["N", 0.1775, 0.1747, 0.5651], ["N", 0.3399, 0.5063, 0.5645], ["N", 0.5024, 0.8354, 0.5626], ["N", 0.5044, 0.3356, 0.5647], ["N", 0.679, 0.6707, 0.5633], ["N", 0.8391, 0.0015, 0.5642], ["N", 0.6713, 0.1714, 0.5628], ["N", 0.8396, 0.5076, 0.5649], ["N", 0.0084, 0.839, 0.563], ["N", 0.0068, 0.3378, 0.5636], ["Ga", 0.1674, 0.6676, 0.5241], ["Ga", 0.3341, 0.0023, 0.5249], ["Ga", 0.1691, 0.168, 0.5246], ["Ga", 0.3339, 0.5009, 0.5241], ["Ga", 0.4996, 0.8332, 0.5232], ["Ga", 0.4994, 0.3323, 0.5243], ["Ga", 0.6691, 0.6671, 0.5235], ["Ga", 0.8345, 0.9998, 0.5237], ["Ga", 0.6667, 0.1671, 0.5231], ["Ga", 0.8343, 0.5019, 0.5243], ["Ga", 0.0004, 0.8333, 0.5237], ["Ga", 0.0015, 0.3343, 0.5235], ["N", 0.0, 0.5, 0.5109], ["N", 0.1667, 0.8333, 0.5109], ["N", 0.0, 0.0, 0.5109], ["N", 0.1667, 0.3333, 0.5109], ["N", 0.3333, 0.6667, 0.5109], ["N", 0.3333, 0.1667, 0.5109], ["N", 0.5, 0.5, 0.5109], ["N", 0.6667, 0.8333, 0.5109], ["N", 0.5, 0.0, 0.5109], ["N", 0.6667, 0.3333, 0.5109], ["N", 0.8333, 0.6667, 0.5109], ["N", 0.8333, 0.1667, 0.5109], ["Ga", 0.0, 0.5, 0.4706], ["Ga", 0.1667, 0.8333, 0.4706], ["Ga", 0.0, 0.0, 0.4706], ["Ga", 0.1667, 0.3333, 0.4706], ["Ga", 0.3333, 0.6667, 0.4706], ["Ga", 0.3333, 0.1667, 0.4706], ["Ga", 0.5, 0.5, 0.4706], ["Ga", 0.6667, 0.8333, 0.4706], ["Ga", 0.5, 0.0, 0.4706], ["Ga", 0.6667, 0.3333, 0.4706], ["Ga", 0.8333, 0.6667, 0.4706], ["Ga", 0.8333, 0.1667, 0.4706], ["N", 0.1667, 0.6667, 0.4574], ["N", 0.3333, 1.0, 0.4574], ["N", 0.1667, 0.1667, 0.4574], ["N", 0.3333, 0.5, 0.4574], ["N", 0.5, 0.8333, 0.4574], ["N", 0.5, 0.3333, 0.4574], ["N", 0.6667, 0.6667, 0.4574], ["N", 0.8333, 1.0, 0.4574], ["N", 0.6667, 0.1667, 0.4574], ["N", 0.8333, 0.5, 0.4574], ["N", 0.0, 0.8333, 0.4574], ["N", 1.0, 0.3333, 0.4574], ["Ga", 0.1667, 0.6667, 0.4171], ["Ga", 0.3333, 1.0, 0.4171], ["Ga", 0.1667, 0.1667, 0.4171], ["Ga", 0.3333, 0.5, 0.4171], ["Ga", 0.5, 0.8333, 0.4171], ["Ga", 0.5, 0.3333, 0.4171], ["Ga", 0.6667, 0.6667, 0.4171], ["Ga", 0.8333, 1.0, 0.4171], ["Ga", 0.6667, 0.1667, 0.4171], ["Ga", 0.8333, 0.5, 0.4171], ["Ga", 0.0, 0.8333, 0.4171], ["Ga", 1.0, 0.3333, 0.4171], ["N", 0.0, 0.5, 0.404], ["N", 0.1667, 0.8333, 0.404], ["N", 0.0, 0.0, 0.404], ["N", 0.1667, 0.3333, 0.404], ["N", 0.3333, 0.6667, 0.404], ["N", 0.3333, 0.1667, 0.404], ["N", 0.5, 0.5, 0.404], ["N", 0.6667, 0.8333, 0.404], ["N", 0.5, 0.0, 0.404], ["N", 0.6667, 0.3333, 0.404], ["N", 0.8333, 0.6667, 0.404], ["N", 0.8333, 0.1667, 0.404], ["Ga", 0.0, 0.5, 0.3637], ["Ga", 0.1667, 0.8333, 0.3637], ["Ga", 0.0, 0.0, 0.3637], ["Ga", 0.1667, 0.3333, 0.3637], ["Ga", 0.3333, 0.6667, 0.3637], ["Ga", 0.3333, 0.1667, 0.3637], ["Ga", 0.5, 0.5, 0.3637], ["Ga", 0.6667, 0.8333, 0.3637], ["Ga", 0.5, 0.0, 0.3637], ["Ga", 0.6667, 0.3333, 0.3637], ["Ga", 0.8333, 0.6667, 0.3637], ["Ga", 0.8333, 0.1667, 0.3637], ["N", 0.1667, 0.6667, 0.3505], ["N", 0.3333, 1.0, 0.3505], ["N", 0.1667, 0.1667, 0.3505], ["N", 0.3333, 0.5, 0.3505], ["N", 0.5, 0.8333, 0.3505], ["N", 0.5, 0.3333, 0.3505], ["N", 0.6667, 0.6667, 0.3505], ["N", 0.8333, 1.0, 0.3505], ["N", 0.6667, 0.1667, 0.3505], ["N", 0.8333, 0.5, 0.3505], ["N", 0.0, 0.8333, 0.3505], ["N", 1.0, 0.3333, 0.3505], ["H", 0.3333, 1.0, 0.3295], ["H", 0.1667, 0.1667, 0.3295], ["H", 0.3333, 0.5, 0.3295], ["H", 0.5, 0.8333, 0.3295], ["H", 0.6667, 0.6667, 0.3295], ["H", 0.6667, 0.1667, 0.3295], ["H", 0.8333, 0.5, 0.3295], ["H", 0.0, 0.8333, 0.3295], ["H", 1.0, 0.3333, 0.3295], ["Ga", 0.0025, 0.4963, 0.0016], ["Ga", 0.1675, 0.8321, 0.0004], ["Ga", 0.005, 0.9981, 0.0002], ["Ga", 0.1709, 0.3326, 0.0017], ["Ga", 0.3365, 0.6658, 0.9994], ["Ga", 0.3334, 0.1644, 0.0008], ["Ga", 0.5013, 0.4954, 0.9981], ["Ga", 0.6685, 0.8298, 0.0007], ["Ga", 0.5016, 0.9979, 0.0002], ["Ga", 0.6715, 0.3291, 0.0023], ["Ga", 0.837, 0.6639, 0.9995], ["Ga", 0.8372, 0.1616, 0.9997], ["N", 0.1693, 0.6652, 0.0125], ["N", 0.3355, 0.998, 0.013], ["N", 0.1673, 0.1647, 0.0142], ["N", 0.3371, 0.5017, 0.0131], ["N", 0.5015, 0.8311, 0.0128], ["N", 0.503, 0.3294, 0.013], ["N", 0.6679, 0.6626, 0.0121], ["N", 0.8365, 0.9958, 0.013], ["N", 0.67, 0.1598, 0.0134], ["N", 0.8371, 0.4977, 0.0141], ["N", 0.0022, 0.8317, 0.0134], ["N", 0.0007, 0.3295, 0.0132], ["Ga", 0.1675, 0.6668, 0.0534], ["Ga", 0.3338, 1.0, 0.0535], ["Ga", 0.1664, 0.1661, 0.054], ["Ga", 0.3345, 0.5009, 0.0533], ["Ga", 0.5001, 0.833, 0.0534], ["Ga", 0.5002, 0.3332, 0.0534], ["Ga", 0.6666, 0.6656, 0.0529], ["Ga", 0.834, 0.9996, 0.0534], ["Ga", 0.6673, 0.1654, 0.0537], ["Ga", 0.834, 0.5003, 0.054], ["Ga", 0.0, 0.8331, 0.0535], ["Ga", 0.9998, 0.3325, 0.0537], ["N", 0.0, 0.5, 0.0666], ["N", 0.1667, 0.8333, 0.0666], ["N", 0.0, 0.0, 0.0666], ["N", 0.1667, 0.3333, 0.0666], ["N", 0.3333, 0.6667, 0.0666], ["N", 0.3333, 0.1667, 0.0666], ["N", 0.5, 0.5, 0.0666], ["N", 0.6667, 0.8333, 0.0666], ["N", 0.5, 0.0, 0.0666], ["N", 0.6667, 0.3333, 0.0666], ["N", 0.8333, 0.6667, 0.0666], ["N", 0.8333, 0.1667, 0.0666], ["Ga", 0.0, 0.5, 0.1069], ["Ga", 0.1667, 0.8333, 0.1069], ["Ga", 0.0, 0.0, 0.1069], ["Ga", 0.1667, 0.3333, 0.1069], ["Ga", 0.3333, 0.6667, 0.1069], ["Ga", 0.3333, 0.1667, 0.1069], ["Ga", 0.5, 0.5, 0.1069], ["Ga", 0.6667, 0.8333, 0.1069], ["Ga", 0.5, 0.0, 0.1069], ["Ga", 0.6667, 0.3333, 0.1069], ["Ga", 0.8333, 0.6667, 0.1069], ["Ga", 0.8333, 0.1667, 0.1069], ["N", 0.1667, 0.6667, 0.1201], ["N", 0.3333, 1.0, 0.1201], ["N", 0.1667, 0.1667, 0.1201], ["N", 0.3333, 0.5, 0.1201], ["N", 0.5, 0.8333, 0.1201], ["N", 0.5, 0.3333, 0.1201], ["N", 0.6667, 0.6667, 0.1201], ["N", 0.8333, 1.0, 0.1201], ["N", 0.6667, 0.1667, 0.1201], ["N", 0.8333, 0.5, 0.1201], ["N", 0.0, 0.8333, 0.1201], ["N", 1.0, 0.3333, 0.1201], ["Ga", 0.1667, 0.6667, 0.1604], ["Ga", 0.3333, 1.0, 0.1604], ["Ga", 0.1667, 0.1667, 0.1604], ["Ga", 0.3333, 0.5, 0.1604], ["Ga", 0.5, 0.8333, 0.1604], ["Ga", 0.5, 0.3333, 0.1604], ["Ga", 0.6667, 0.6667, 0.1604], ["Ga", 0.8333, 1.0, 0.1604], ["Ga", 0.6667, 0.1667, 0.1604], ["Ga", 0.8333, 0.5, 0.1604], ["Ga", 0.0, 0.8333, 0.1604], ["Ga", 1.0, 0.3333, 0.1604], ["N", 0.0, 0.5, 0.1735], ["N", 0.1667, 0.8333, 0.1735], ["N", 0.0, 0.0, 0.1735], ["N", 0.1667, 0.3333, 0.1735], ["N", 0.3333, 0.6667, 0.1735], ["N", 0.3333, 0.1667, 0.1735], ["N", 0.5, 0.5, 0.1735], ["N", 0.6667, 0.8333, 0.1735], ["N", 0.5, 0.0, 0.1735], ["N", 0.6667, 0.3333, 0.1735], ["N", 0.8333, 0.6667, 0.1735], ["N", 0.8333, 0.1667, 0.1735], ["Ga", 0.0, 0.5, 0.2138], ["Ga", 0.1667, 0.8333, 0.2138], ["Ga", 0.0, 0.0, 0.2138], ["Ga", 0.1667, 0.3333, 0.2138], ["Ga", 0.3333, 0.6667, 0.2138], ["Ga", 0.3333, 0.1667, 0.2138], ["Ga", 0.5, 0.5, 0.2138], ["Ga", 0.6667, 0.8333, 0.2138], ["Ga", 0.5, 0.0, 0.2138], ["Ga", 0.6667, 0.3333, 0.2138], ["Ga", 0.8333, 0.6667, 0.2138], ["Ga", 0.8333, 0.1667, 0.2138], ["N", 0.1667, 0.6667, 0.227], ["N", 0.3333, 1.0, 0.227], ["N", 0.1667, 0.1667, 0.227], ["N", 0.3333, 0.5, 0.227], ["N", 0.5, 0.8333, 0.227], ["N", 0.5, 0.3333, 0.227], ["N", 0.6667, 0.6667, 0.227], ["N", 0.8333, 1.0, 0.227], ["N", 0.6667, 0.1667, 0.227], ["N", 0.8333, 0.5, 0.227], ["N", 0.0, 0.8333, 0.227], ["N", 1.0, 0.3333, 0.227], ["H", 0.3333, 1.0, 0.248], ["H", 0.1667, 0.1667, 0.248], ["H", 0.3333, 0.5, 0.248], ["H", 0.5, 0.8333, 0.248], ["H", 0.6667, 0.6667, 0.248], ["H", 0.6667, 0.1667, 0.248], ["H", 0.8333, 0.5, 0.248], ["H", 0.0, 0.8333, 0.248], ["H", 1.0, 0.3333, 0.248], ["O", 0.0014, 0.9818, 0.961], ["O", 0.5405, 0.5279, 0.6128], ["Si", 0.8741, 0.1878, 0.7834], ["N", 0.3314, 0.6739, 0.6178], ["O", 0.5578, 0.2419, 0.7654], ["O", 0.816, 0.1654, 0.6119], ["Ga", 0.4043, 0.151, 0.8948], ["Ga", 0.0139, 0.3005, 0.6751], ["Ga", 0.1127, 0.1702, 0.7938], ["O", 0.2967, 0.1531, 0.9634], ["O", 0.4669, 0.4746, 0.8385], ["O", 0.4872, 0.5787, 0.7619], ["O", 0.5234, 0.7438, 0.665], ["Ga", 0.6893, 0.9922, 0.6264], ["Si", 0.3027, 0.4219, 0.8368], ["O", 0.171, 0.8358, 0.9616], ["Si", 0.0363, 0.8652, 0.628], ["Ga", 0.1568, 0.5889, 0.8418], ["O", 0.7203, 0.3217, 0.9657], ["Ga", 0.628, 0.884, 0.8352], ["N", 0.3871, 0.9528, 0.6632], ["N", 0.9751, 0.5148, 0.8605], ["Ga", 0.3475, 0.5748, 0.6866], ["O", 0.6782, 0.4797, 0.662], ["N", 0.2224, 0.0201, 0.9083], ["Ga", 0.0006, 0.7087, 0.8542], ["N", 0.8, 0.2441, 0.8067], ["O", 0.2312, 0.278, 0.8192], ["Ga", 0.4917, 0.6498, 0.6308], ["O", 0.7203, 0.8106, 0.751], ["Si", 0.4203, 0.4835, 0.7349], ["O", 0.3446, 0.7408, 0.7042], ["O", 0.9684, 0.2401, 0.711], ["O", 0.5155, 0.2572, 0.9265], ["Si", 0.9321, 0.6314, 0.7419], ["O", 0.9947, 0.8399, 0.8754], ["Ga", 0.0959, 0.344, 0.7366], ["N", 0.2669, 0.4879, 0.7245], ["Ga", 0.3945, 0.1932, 0.7128], ["N", 0.7052, 0.0289, 0.8634], ["Si", 0.142, 0.2805, 0.8914], ["N", 0.6448, 0.9479, 0.7032], ["Ga", 0.8444, 0.9797, 0.9459], ["O", 0.114, 0.2021, 0.6672], ["Ga", 0.3305, 0.3247, 0.9466], ["O", 0.7254, 0.811, 0.8592], ["Ga", 0.8281, 0.7973, 0.7255], ["N", 0.3764, 0.2243, 0.6231], ["O", 0.2043, 0.0513, 0.7107], ["Si", 0.6009, 0.0003, 0.8912], ["Ga", 0.0678, 0.0331, 0.6847], ["O", 0.8662, 0.5736, 0.7716], ["O", 0.8537, 0.2848, 0.6634], ["N", 0.0287, 0.3256, 0.9073], ["O", 0.0506, 0.0032, 0.6129], ["O", 0.9466, 0.9932, 0.7173], ["Ga", 0.2381, 0.6514, 0.7344], ["O", 0.1756, 0.3373, 0.9636], ["Si", 0.6243, 0.7174, 0.777], ["Ga", 0.8779, 0.4073, 0.829], ["Ga", 0.4228, 0.8254, 0.7929], ["O", 0.5114, 0.5591, 0.7068], ["Ga", 0.1634, 0.5015, 0.7911], ["O", 0.6808, 0.1119, 0.9156], ["O", 0.4084, 0.2423, 0.6766], ["N", 0.2002, 0.0856, 0.775], ["Ga", 0.5129, 0.8451, 0.945], ["O", 0.016, 0.4933, 0.9613], ["Si", 0.1258, 0.998, 0.8794], ["Ga", 0.172, 0.6818, 0.9452], ["Ga", 0.0226, 0.3189, 0.9451], ["O", 0.381, 0.4844, 0.6556], ["Ga", 0.1698, 0.5085, 0.6307], ["Ga", 0.3856, 0.1084, 0.6521], ["Ga", 0.6089, 0.1761, 0.9416], ["O", 0.0528, 0.8985, 0.6607], ["O", 0.1184, 0.639, 0.911], ["N", 0.5843, 0.8138, 0.7981], ["Ga", 0.5833, 0.0994, 0.7514], ["O", 0.5442, 0.8407, 0.9074], ["O", 0.4245, 0.9736, 0.7729], ["Ga", 0.8422, 0.4957, 0.9493], ["O", 0.8552, 0.6495, 0.9629], ["Ga", 0.8333, 0.3293, 0.6297], ["Ga", 0.3451, 0.9403, 0.8519], ["Ga", 0.86, 0.0074, 0.8745], ["Ga", 0.1161, 0.9924, 0.7441], ["Ga", 0.1666, 0.9902, 0.9442], ["O", 0.4831, 0.0849, 0.7186], ["N", 0.0587, 0.3194, 0.7732], ["O", 0.8179, 0.9166, 0.9107], ["O", 0.9955, 0.8042, 0.7412], ["Ga", 0.5428, 0.3629, 0.8394], ["O", 0.5142, 0.0041, 0.9612], ["O", 0.2201, 0.3925, 0.8665], ["N", 0.765, 0.1285, 0.755], ["O", 0.7527, 0.7696, 0.6889], ["O", 0.4545, 0.0002, 0.884], ["N", 0.2772, 0.5484, 0.8225], ["Ga", 0.5654, 0.3962, 0.6332], ["O", 0.902, 0.7239, 0.6161], ["O", 0.4503, 0.8974, 0.829], ["Ga", 0.6538, 0.2769, 0.7985], ["O", 0.3945, 0.3268, 0.7353], ["O", 0.6412, 0.8155, 0.6121], ["Si", 0.6752, 0.8593, 0.6788], ["O", 0.3415, 0.7037, 0.9601], ["O", 0.1542, 0.4877, 0.6686], ["O", 0.8006, 0.6036, 0.7201], ["N", 0.0554, 0.1096, 0.878], ["O", 0.6856, 0.3436, 0.6146], ["O", 0.0008, 0.4783, 0.6151], ["O", 0.7762, 0.9708, 0.6559], ["O", 0.0469, 0.5924, 0.7318], ["O", 0.8734, 0.1546, 0.9611], ["Ga", 0.4688, 0.9358, 0.696], ["O", 0.0363, 0.5357, 0.8084], ["Si", 0.812, 0.6032, 0.8019], ["Ga", 0.2688, 0.2985, 0.6429], ["O", 0.52, 0.9865, 0.614], ["O", 0.1801, 0.8516, 0.6166], ["Ga", 0.6357, 0.4195, 0.9017], ["O", 0.2756, 0.6767, 0.7714], ["N", 0.7244, 0.4458, 0.8191], ["O", 0.6702, 0.8542, 0.9621], ["O", 0.1774, 0.3531, 0.6159], ["O", 0.8149, 0.4438, 0.9135], ["O", 0.2675, 0.2986, 0.9118], ["Ga", 0.6697, 0.5695, 0.6908], ["Ga", 0.9858, 0.4664, 0.897], ["N", 0.5432, 0.2961, 0.8737], ["O", 0.9341, 0.7187, 0.8204], ["O", 0.9214, 0.0774, 0.795], ["O", 0.4795, 0.471, 0.9616], ["Ga", 0.8061, 0.0641, 0.7233], ["O", 0.1911, 0.7659, 0.8497], ["O", 0.475, 0.1927, 0.8165], ["Ga", 0.3486, 0.8457, 0.6319], ["Ga", 0.6801, 0.7456, 0.8947], ["Ga", 0.3772, 0.1182, 0.7845], ["O", 0.7045, 0.6539, 0.7935], ["O", 0.6457, 0.585, 0.908], ["O", 0.2527, 0.0406, 0.8561]]}, "structure_after_r2scan": {"lattice_angstrom": [[9.567, 5.524, 0.0], [-9.567, 5.524, 0.0], [0.0, 0.0, 48.583]], "sites_fractional": [["Ga", 0.9999, 0.5009, 0.5768], ["Ga", 0.1677, 0.8381, 0.5773], ["Ga", 0.0055, 0.0032, 0.5768], ["Ga", 0.1688, 0.3349, 0.5782], ["Ga", 0.3335, 0.6708, 0.5779], ["Ga", 0.337, 0.175, 0.5826], ["Ga", 0.5058, 0.5055, 0.5757], ["Ga", 0.6643, 0.8289, 0.5756], ["Ga", 0.5044, 0.0021, 0.5765], ["Ga", 0.6686, 0.3361, 0.576], ["Ga", 0.8426, 0.6758, 0.5794], ["Ga", 0.8349, 0.1678, 0.575], ["N", 0.1663, 0.6696, 0.5647], ["N", 0.3369, 0.0076, 0.5663], ["N", 0.1734, 0.1723, 0.5652], ["N", 0.3357, 0.5041, 0.5648], ["N", 0.4986, 0.8334, 0.563], ["N", 0.5006, 0.3347, 0.5648], ["N", 0.6749, 0.669, 0.5636], ["N", 0.8349, 0.9993, 0.5645], ["N", 0.6676, 0.1696, 0.5631], ["N", 0.8359, 0.5054, 0.5648], ["N", 0.0046, 0.8371, 0.563], ["N", 0.0031, 0.3351, 0.5639], ["Ga", 0.1668, 0.6674, 0.5243], ["Ga", 0.3337, 0.002, 0.5251], ["Ga", 0.1687, 0.1679, 0.5248], ["Ga", 0.3332, 0.5006, 0.5244], ["Ga", 0.4992, 0.833, 0.5235], ["Ga", 0.499, 0.3323, 0.5244], ["Ga", 0.6687, 0.667, 0.5238], ["Ga", 0.8339, 0.9995, 0.524], ["Ga", 0.6662, 0.1668, 0.5234], ["Ga", 0.8339, 0.5017, 0.5244], ["Ga", 0.0002, 0.8332, 0.5237], ["Ga", 0.0011, 0.3338, 0.5238], ["N", 0.0, 0.5, 0.5109], ["N", 0.1667, 0.8333, 0.5109], ["N", 0.0, 0.0, 0.5109], ["N", 0.1667, 0.3333, 0.5109], ["N", 0.3333, 0.6667, 0.5109], ["N", 0.3333, 0.1667, 0.5109], ["N", 0.5, 0.5, 0.5109], ["N", 0.6667, 0.8333, 0.5109], ["N", 0.5, 0.0, 0.5109], ["N", 0.6667, 0.3333, 0.5109], ["N", 0.8333, 0.6667, 0.5109], ["N", 0.8333, 0.1667, 0.5109], ["Ga", 0.0, 0.5, 0.4706], ["Ga", 0.1667, 0.8333, 0.4706], ["Ga", 0.0, 0.0, 0.4706], ["Ga", 0.1667, 0.3333, 0.4706], ["Ga", 0.3333, 0.6667, 0.4706], ["Ga", 0.3333, 0.1667, 0.4706], ["Ga", 0.5, 0.5, 0.4706], ["Ga", 0.6667, 0.8333, 0.4706], ["Ga", 0.5, 0.0, 0.4706], ["Ga", 0.6667, 0.3333, 0.4706], ["Ga", 0.8333, 0.6667, 0.4706], ["Ga", 0.8333, 0.1667, 0.4706], ["N", 0.1667, 0.6667, 0.4574], ["N", 0.3333, 1.0, 0.4574], ["N", 0.1667, 0.1667, 0.4574], ["N", 0.3333, 0.5, 0.4574], ["N", 0.5, 0.8333, 0.4574], ["N", 0.5, 0.3333, 0.4574], ["N", 0.6667, 0.6667, 0.4574], ["N", 0.8333, 1.0, 0.4574], ["N", 0.6667, 0.1667, 0.4574], ["N", 0.8333, 0.5, 0.4574], ["N", 0.0, 0.8333, 0.4574], ["N", 1.0, 0.3333, 0.4574], ["Ga", 0.1667, 0.6667, 0.4171], ["Ga", 0.3333, 1.0, 0.4171], ["Ga", 0.1667, 0.1667, 0.4171], ["Ga", 0.3333, 0.5, 0.4171], ["Ga", 0.5, 0.8333, 0.4171], ["Ga", 0.5, 0.3333, 0.4171], ["Ga", 0.6667, 0.6667, 0.4171], ["Ga", 0.8333, 1.0, 0.4171], ["Ga", 0.6667, 0.1667, 0.4171], ["Ga", 0.8333, 0.5, 0.4171], ["Ga", 0.0, 0.8333, 0.4171], ["Ga", 1.0, 0.3333, 0.4171], ["N", 0.0, 0.5, 0.404], ["N", 0.1667, 0.8333, 0.404], ["N", 0.0, 0.0, 0.404], ["N", 0.1667, 0.3333, 0.404], ["N", 0.3333, 0.6667, 0.404], ["N", 0.3333, 0.1667, 0.404], ["N", 0.5, 0.5, 0.404], ["N", 0.6667, 0.8333, 0.404], ["N", 0.5, 0.0, 0.404], ["N", 0.6667, 0.3333, 0.404], ["N", 0.8333, 0.6667, 0.404], ["N", 0.8333, 0.1667, 0.404], ["Ga", 0.0, 0.5, 0.3637], ["Ga", 0.1667, 0.8333, 0.3637], ["Ga", 0.0, 0.0, 0.3637], ["Ga", 0.1667, 0.3333, 0.3637], ["Ga", 0.3333, 0.6667, 0.3637], ["Ga", 0.3333, 0.1667, 0.3637], ["Ga", 0.5, 0.5, 0.3637], ["Ga", 0.6667, 0.8333, 0.3637], ["Ga", 0.5, 0.0, 0.3637], ["Ga", 0.6667, 0.3333, 0.3637], ["Ga", 0.8333, 0.6667, 0.3637], ["Ga", 0.8333, 0.1667, 0.3637], ["N", 0.1667, 0.6667, 0.3505], ["N", 0.3333, 1.0, 0.3505], ["N", 0.1667, 0.1667, 0.3505], ["N", 0.3333, 0.5, 0.3505], ["N", 0.5, 0.8333, 0.3505], ["N", 0.5, 0.3333, 0.3505], ["N", 0.6667, 0.6667, 0.3505], ["N", 0.8333, 1.0, 0.3505], ["N", 0.6667, 0.1667, 0.3505], ["N", 0.8333, 0.5, 0.3505], ["N", 0.0, 0.8333, 0.3505], ["N", 1.0, 0.3333, 0.3505], ["H", 0.3333, 1.0, 0.3295], ["H", 0.1667, 0.1667, 0.3295], ["H", 0.3333, 0.5, 0.3295], ["H", 0.5, 0.8333, 0.3295], ["H", 0.6667, 0.6667, 0.3295], ["H", 0.6667, 0.1667, 0.3295], ["H", 0.8333, 0.5, 0.3295], ["H", 0.0, 0.8333, 0.3295], ["H", 1.0, 0.3333, 0.3295], ["Ga", 0.9966, 0.4944, 0.0019], ["Ga", 0.1635, 0.8322, 0.0003], ["Ga", 0.998, 0.9974, 0.9999], ["Ga", 0.1667, 0.3322, 0.0013], ["Ga", 0.3305, 0.666, 0.9992], ["Ga", 0.3272, 0.1624, 0.0005], ["Ga", 0.496, 0.4943, 0.9975], ["Ga", 0.6619, 0.8298, 0.0002], ["Ga", 0.4984, 0.0011, 0.0003], ["Ga", 0.6681, 0.3311, 0.0017], ["Ga", 0.8332, 0.6633, 0.999], ["Ga", 0.832, 0.161, 0.9995], ["N", 0.164, 0.6647, 0.0129], ["N", 0.331, 0.9978, 0.0133], ["N", 0.1619, 0.1638, 0.0142], ["N", 0.333, 0.5021, 0.0129], ["N", 0.496, 0.8318, 0.0129], ["N", 0.498, 0.3283, 0.0128], ["N", 0.6637, 0.6627, 0.0116], ["N", 0.8307, 0.9949, 0.0131], ["N", 0.6675, 0.1624, 0.0136], ["N", 0.8331, 0.4982, 0.0143], ["N", 0.9981, 0.8319, 0.0133], ["N", 0.9967, 0.3281, 0.0136], ["Ga", 0.1669, 0.6668, 0.0533], ["Ga", 0.3332, 0.0001, 0.0534], ["Ga", 0.1657, 0.166, 0.0537], ["Ga", 0.334, 0.5009, 0.053], ["Ga", 0.4994, 0.8331, 0.0532], ["Ga", 0.4995, 0.333, 0.053], ["Ga", 0.6661, 0.6656, 0.0524], ["Ga", 0.8333, 0.9995, 0.0532], ["Ga", 0.6671, 0.166, 0.0535], ["Ga", 0.8334, 0.5003, 0.0539], ["Ga", 0.9995, 0.8331, 0.0532], ["Ga", 0.9994, 0.3322, 0.0536], ["N", 0.0, 0.5, 0.0666], ["N", 0.1667, 0.8333, 0.0666], ["N", 0.0, 0.0, 0.0666], ["N", 0.1667, 0.3333, 0.0666], ["N", 0.3333, 0.6667, 0.0666], ["N", 0.3333, 0.1667, 0.0666], ["N", 0.5, 0.5, 0.0666], ["N", 0.6667, 0.8333, 0.0666], ["N", 0.5, 0.0, 0.0666], ["N", 0.6667, 0.3333, 0.0666], ["N", 0.8333, 0.6667, 0.0666], ["N", 0.8333, 0.1667, 0.0666], ["Ga", 0.0, 0.5, 0.1069], ["Ga", 0.1667, 0.8333, 0.1069], ["Ga", 0.0, 0.0, 0.1069], ["Ga", 0.1667, 0.3333, 0.1069], ["Ga", 0.3333, 0.6667, 0.1069], ["Ga", 0.3333, 0.1667, 0.1069], ["Ga", 0.5, 0.5, 0.1069], ["Ga", 0.6667, 0.8333, 0.1069], ["Ga", 0.5, 0.0, 0.1069], ["Ga", 0.6667, 0.3333, 0.1069], ["Ga", 0.8333, 0.6667, 0.1069], ["Ga", 0.8333, 0.1667, 0.1069], ["N", 0.1667, 0.6667, 0.1201], ["N", 0.3333, 1.0, 0.1201], ["N", 0.1667, 0.1667, 0.1201], ["N", 0.3333, 0.5, 0.1201], ["N", 0.5, 0.8333, 0.1201], ["N", 0.5, 0.3333, 0.1201], ["N", 0.6667, 0.6667, 0.1201], ["N", 0.8333, 1.0, 0.1201], ["N", 0.6667, 0.1667, 0.1201], ["N", 0.8333, 0.5, 0.1201], ["N", 0.0, 0.8333, 0.1201], ["N", 1.0, 0.3333, 0.1201], ["Ga", 0.1667, 0.6667, 0.1604], ["Ga", 0.3333, 1.0, 0.1604], ["Ga", 0.1667, 0.1667, 0.1604], ["Ga", 0.3333, 0.5, 0.1604], ["Ga", 0.5, 0.8333, 0.1604], ["Ga", 0.5, 0.3333, 0.1604], ["Ga", 0.6667, 0.6667, 0.1604], ["Ga", 0.8333, 1.0, 0.1604], ["Ga", 0.6667, 0.1667, 0.1604], ["Ga", 0.8333, 0.5, 0.1604], ["Ga", 0.0, 0.8333, 0.1604], ["Ga", 1.0, 0.3333, 0.1604], ["N", 0.0, 0.5, 0.1735], ["N", 0.1667, 0.8333, 0.1735], ["N", 0.0, 0.0, 0.1735], ["N", 0.1667, 0.3333, 0.1735], ["N", 0.3333, 0.6667, 0.1735], ["N", 0.3333, 0.1667, 0.1735], ["N", 0.5, 0.5, 0.1735], ["N", 0.6667, 0.8333, 0.1735], ["N", 0.5, 0.0, 0.1735], ["N", 0.6667, 0.3333, 0.1735], ["N", 0.8333, 0.6667, 0.1735], ["N", 0.8333, 0.1667, 0.1735], ["Ga", 0.0, 0.5, 0.2138], ["Ga", 0.1667, 0.8333, 0.2138], ["Ga", 0.0, 0.0, 0.2138], ["Ga", 0.1667, 0.3333, 0.2138], ["Ga", 0.3333, 0.6667, 0.2138], ["Ga", 0.3333, 0.1667, 0.2138], ["Ga", 0.5, 0.5, 0.2138], ["Ga", 0.6667, 0.8333, 0.2138], ["Ga", 0.5, 0.0, 0.2138], ["Ga", 0.6667, 0.3333, 0.2138], ["Ga", 0.8333, 0.6667, 0.2138], ["Ga", 0.8333, 0.1667, 0.2138], ["N", 0.1667, 0.6667, 0.227], ["N", 0.3333, 1.0, 0.227], ["N", 0.1667, 0.1667, 0.227], ["N", 0.3333, 0.5, 0.227], ["N", 0.5, 0.8333, 0.227], ["N", 0.5, 0.3333, 0.227], ["N", 0.6667, 0.6667, 0.227], ["N", 0.8333, 1.0, 0.227], ["N", 0.6667, 0.1667, 0.227], ["N", 0.8333, 0.5, 0.227], ["N", 0.0, 0.8333, 0.227], ["N", 1.0, 0.3333, 0.227], ["H", 0.3333, 1.0, 0.248], ["H", 0.1667, 0.1667, 0.248], ["H", 0.3333, 0.5, 0.248], ["H", 0.5, 0.8333, 0.248], ["H", 0.6667, 0.6667, 0.248], ["H", 0.6667, 0.1667, 0.248], ["H", 0.8333, 0.5, 0.248], ["H", 0.0, 0.8333, 0.248], ["H", 1.0, 0.3333, 0.248], ["O", 0.9825, 0.9746, 0.9611], ["O", 0.5303, 0.525, 0.6136], ["Si", 0.8405, 0.1779, 0.7839], ["N", 0.3188, 0.667, 0.6181], ["O", 0.5238, 0.2312, 0.7662], ["O", 0.8054, 0.1598, 0.6125], ["Ga", 0.3737, 0.1468, 0.8955], ["Ga", 0.9913, 0.2904, 0.6758], ["Ga", 0.0785, 0.16, 0.7943], ["O", 0.2784, 0.1429, 0.9637], ["O", 0.4352, 0.4653, 0.8365], ["O", 0.4545, 0.5653, 0.7631], ["O", 0.5028, 0.7404, 0.6648], ["Ga", 0.6788, 0.9872, 0.6275], ["Si", 0.2714, 0.4142, 0.8364], ["O", 0.1623, 0.8345, 0.9617], ["Si", 0.0242, 0.8594, 0.6283], ["Ga", 0.1266, 0.58, 0.8421], ["O", 0.712, 0.3299, 0.9651], ["Ga", 0.6003, 0.8778, 0.8351], ["N", 0.3686, 0.9456, 0.6633], ["N", 0.9436, 0.4999, 0.8611], ["Ga", 0.3216, 0.566, 0.6878], ["O", 0.6416, 0.4562, 0.6647], ["N", 0.191, 0.011, 0.9079], ["Ga", 0.9704, 0.6929, 0.8559], ["N", 0.7666, 0.2327, 0.8075], ["O", 0.1922, 0.2665, 0.8203], ["Ga", 0.4767, 0.6428, 0.6318], ["O", 0.6844, 0.7979, 0.7516], ["Si", 0.3884, 0.4731, 0.7358], ["O", 0.3169, 0.7309, 0.7046], ["O", 0.9409, 0.2305, 0.7114], ["O", 0.4879, 0.2563, 0.9272], ["Si", 0.8986, 0.6181, 0.7431], ["O", 0.9543, 0.8209, 0.8789], ["Ga", 0.0637, 0.3351, 0.7376], ["N", 0.236, 0.4774, 0.7252], ["Ga", 0.359, 0.1793, 0.7132], ["N", 0.6639, 0.0191, 0.8632], ["Si", 0.1204, 0.2744, 0.8916], ["N", 0.6184, 0.9392, 0.7037], ["Ga", 0.8286, 0.9774, 0.9449], ["O", 0.0887, 0.1911, 0.6677], ["Ga", 0.3231, 0.3155, 0.9455], ["O", 0.7309, 0.8293, 0.8561], ["Ga", 0.7951, 0.7846, 0.7269], ["N", 0.3664, 0.2199, 0.6232], ["O", 0.1724, 0.0344, 0.7119], ["Si", 0.5606, 0.9957, 0.891], ["Ga", 0.0419, 0.0216, 0.6854], ["O", 0.8359, 0.5643, 0.7731], ["O", 0.8325, 0.2785, 0.6638], ["N", 0.0125, 0.323, 0.9083], ["O", 0.0391, 0.9976, 0.6132], ["O", 0.918, 0.9819, 0.7183], ["Ga", 0.206, 0.6401, 0.7346], ["O", 0.1683, 0.3334, 0.9636], ["Si", 0.5912, 0.7065, 0.778], ["Ga", 0.8458, 0.3981, 0.8289], ["Ga", 0.3887, 0.8144, 0.7932], ["O", 0.4815, 0.5513, 0.7079], ["Ga", 0.1293, 0.4929, 0.7914], ["O", 0.6537, 0.1142, 0.9138], ["O", 0.3566, 0.2208, 0.6763], ["N", 0.1649, 0.0744, 0.7756], ["Ga", 0.4989, 0.8543, 0.9451], ["O", 0.0098, 0.4867, 0.9628], ["Si", 0.0898, 0.9894, 0.8797], ["Ga", 0.1583, 0.6773, 0.9453], ["Ga", 0.0149, 0.3189, 0.9459], ["O", 0.3613, 0.479, 0.6565], ["Ga", 0.1592, 0.4985, 0.6312], ["Ga", 0.3645, 0.0989, 0.6521], ["Ga", 0.5988, 0.1875, 0.9408], ["O", 0.0351, 0.8913, 0.6609], ["O", 0.0471, 0.6186, 0.9164], ["N", 0.5501, 0.803, 0.7988], ["Ga", 0.5509, 0.0906, 0.7519], ["O", 0.4919, 0.8461, 0.9085], ["O", 0.3895, 0.9618, 0.7724], ["Ga", 0.8461, 0.503, 0.9462], ["O", 0.8515, 0.6486, 0.9626], ["Ga", 0.8223, 0.3253, 0.6298], ["Ga", 0.3078, 0.9326, 0.8511], ["Ga", 0.8264, 0.0157, 0.8741], ["Ga", 0.0783, 0.9808, 0.7448], ["Ga", 0.1454, 0.9815, 0.9442], ["O", 0.4554, 0.0787, 0.7181], ["N", 0.0247, 0.3094, 0.7741], ["O", 0.7925, 0.9147, 0.9099], ["O", 0.9609, 0.7908, 0.7421], ["Ga", 0.5073, 0.3518, 0.8394], ["O", 0.508, 0.0151, 0.962], ["O", 0.1966, 0.3883, 0.867], ["N", 0.7329, 0.1205, 0.7552], ["O", 0.7242, 0.757, 0.6899], ["O", 0.4206, 0.0048, 0.8823], ["N", 0.2449, 0.5401, 0.8225], ["Ga", 0.5517, 0.3892, 0.6329], ["O", 0.8917, 0.7175, 0.6161], ["O", 0.4097, 0.8864, 0.8285], ["Ga", 0.6179, 0.262, 0.7996], ["O", 0.3628, 0.3159, 0.7351], ["O", 0.631, 0.8113, 0.6128], ["Si", 0.6521, 0.8514, 0.6797], ["O", 0.3287, 0.7051, 0.9605], ["O", 0.1322, 0.4778, 0.6688], ["O", 0.7648, 0.5871, 0.7217], ["N", 0.0235, 0.1033, 0.8787], ["O", 0.6777, 0.3442, 0.6147], ["O", 0.9911, 0.4713, 0.6151], ["O", 0.7605, 0.9648, 0.6577], ["O", 0.0136, 0.5793, 0.7326], ["O", 0.8637, 0.153, 0.9612], ["Ga", 0.4429, 0.9267, 0.6968], ["O", 0.005, 0.5295, 0.8092], ["Si", 0.7785, 0.5921, 0.8032], ["Ga", 0.2561, 0.2882, 0.6459], ["O", 0.5099, 0.9808, 0.6146], ["O", 0.1694, 0.8482, 0.6168], ["Ga", 0.6171, 0.4094, 0.9005], ["O", 0.2419, 0.666, 0.7714], ["N", 0.6898, 0.4331, 0.8197], ["O", 0.6555, 0.8586, 0.9623], ["O", 0.1692, 0.3451, 0.6165], ["O", 0.7802, 0.4059, 0.9141], ["O", 0.2465, 0.2897, 0.9116], ["Ga", 0.6388, 0.5562, 0.6924], ["Ga", 0.9528, 0.4466, 0.8968], ["N", 0.5057, 0.2904, 0.874], ["O", 0.8979, 0.7036, 0.8231], ["O", 0.887, 0.0666, 0.7951], ["O", 0.4679, 0.4644, 0.9613], ["Ga", 0.7776, 0.0574, 0.724], ["O", 0.1598, 0.7518, 0.8543], ["O", 0.4372, 0.1777, 0.8172], ["Ga", 0.3378, 0.8391, 0.6324], ["Ga", 0.7563, 0.7551, 0.888], ["Ga", 0.3419, 0.1051, 0.7847], ["O", 0.6746, 0.6463, 0.7944], ["O", 0.6824, 0.5927, 0.9043], ["O", 0.1976, 0.0149, 0.8542]]}, "definitions": "The barrier for holes is the channel's valence edge less the insulator's, and that for electrons is the insulator's conduction edge less the channel's. By our own rule, the glass's valence edge passes over one filled level for every 20 anions, which in oxides usually puts it 0.2 to 0.7 eV under the highest, and with nitrogen can put it further. Its conduction edge passes over up to as many empty levels that are spread over fewer than ten atoms.", "run_times": ["r²SCAN and HSE06 on the channel's crystal (4 atoms): 11 s on 16 vCPUs (Intel Xeon).", "melt, quench and vibrations of the glass with PET-MAD, 6 runs (125 atoms): 1,916 to 2,799 s each on 4 vCPUs (AMD EPYC).", "r²SCAN relaxation of the glass in the DFT code, 6 runs (125 atoms): 270 to 774 s each on 16 vCPUs (AMD EPYC, Intel Xeon).", "levels of the glass in the DFT code, once with HSE06 and twice with dielectric-dependent PBE0, 6 runs (125 atoms): 382 to 780 s each on 16 vCPUs (AMD EPYC).", "melt and quench of the insulator on the channel with PET-MAD, 10 runs (311 atoms): 1,179 to 1,653 s each on 16 vCPUs (AMD EPYC).", "r²SCAN relaxation of the stack in the DFT code, 10 runs (401 atoms): 376 to 906 s each on 16 vCPUs (AMD EPYC, Intel Xeon)."]}